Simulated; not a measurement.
{"formula": "BaFeAgP", "space_group": "P4/nmm", "property": "altermagnetism and spin splitting", "method": {"name": "r²SCAN", "program": "dft", "known_error": "Its classing of a given order agreed with a second analysis for all 137 antiferromagnets in our tests, so it is as sure as the calculated order and structure."}, "notes": ["In the calculated order, spins are opposed in half of the Fe–Fe pairs at 2.77 Å and in all at 3.92 Å. The real crystal's pattern can be another.", "The remaining notes are on the crystal's structure and ground state.", "r²SCAN puts the magnetic metals Cr, Fe and Co too low in energy beside many of their compounds, so one that has been made can seem unstable, most of all where that element is among its competing phases.", "In square sheets of Fe in tetrahedra, r²SCAN gives moments that are too large, and often a gap. Real crystals with such sheets are mostly metals, with smaller moments or, as in FeSe and LiFeAs, no magnetic order.", "r²SCAN can give a metal moments that are too large, or that the real one lacks, and can choose the wrong order."], "caution": "The crystal's structure or ground state is in some doubt; see the notes after the results.", "values": {"is_altermagnet": false, "largest_spin_moment_within_a_sphere_μB": 2.52}, "structure": {"origin_choice": 2, "cell": {"a": 3.916, "c": 11.804}, "sites": [["Ba", "2c", 0.25, 0.25, 0.2526], ["Fe", "2a", 0.75, 0.25, 0], ["Ag", "2b", 0.75, 0.25, 0.5], ["P", "2c", 0.25, 0.25, 0.8945]], "relaxed_in": "r²SCAN", "starting_structure": "a calculated one from the Alexandria database"}, "ground_state": {"method": "r²SCAN", "program": "dft", "energy_above_hull_meV_per_atom": 103, "magnetic_order": "antiferromagnetic"}, "notes_on_the_results": {"notes": ["It isn't an altermagnet, since a translation takes one spin's atoms to the other's, which makes the two spins' bands the same at every k-point. None of the orders that were searched is one.", "The remaining notes are on the crystal's structure and ground state.", "In its magnetic order, a distortion strains the crystal by up to 0.9%, which is averaged out in the structure that is given."]}}